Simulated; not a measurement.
{"formula": "CuAlS2", "space_group": "P-4m2", "property": "lattice thermal conductivity", "of": {"temperature_K": 600}, "method": {"name": "the phonons' Boltzmann equation with three-phonon, four-phonon and isotope scattering, and wave-like tunnelling between branches, on forces from r²SCAN", "program": "The DFT code, phono3py 4.13 and FourPhonon 1.3, with our own scripts for the force constants", "known_error": "In our test of r²SCAN near 300 K on 7 crystals with such strongly damped phonons, it was typically a factor of 1.4 from the measured value, and mostly too low."}, "notes": ["The crystal is taken as perfectly ordered, and any mixing of its elements on one kind of site, as in a solid solution, would usually lower the conductivity, and greatly if their masses differ widely.", "The conductivity is a mean over directions, for the perfect lattice as it is at 0 K, whether or not that survives to this temperature.", "The force constants were fitted to the forces in 128 randomly displaced supercells, with Born charges found by perturbation theory with r²SCAN.", "The strongest bonds set the cubic forces' share, which says little of a loosely held atom.", "The carriers' medians are weighted by the heat that each mode carries, and that of the free path needn't be the product of the other two. These medians follow whichever modes still carry the heat, so more scattering can raise them.", "Branches are counted from the lowest at each wavevector.", "The phonons' mesh has 3,757 wavevectors, and a listed mode's share of the heat is that of all its equivalent wavevectors together. The modes nearest Γ also stand for the longer waves that the mesh misses, so their shares, and those of the lowest frequencies, depend on the mesh. The four-phonon rates are sampled at random, so the lifetime and share of a mode that is scattered mostly that way can be far off.", "Tunnelling between branches is in the conductivity, and is left out of the shares of the heat and of the medians.", "The grains' walls are taken to scatter every phonon. The values by axis within one grain have the bulk crystal's tunnelling.", "Wavevectors q are in the reciprocal axes of the conventional cell.", "The remaining notes are on the crystal's structure and ground state.", "r²SCAN puts Cu's and Ag's filled d levels too high, so such a compound's gap is typically 0.6 to 1.1 eV too narrow, and can close."], "caution": "Some of these results are doubtful; see the notes after them.", "values": {"conductivity_W_per_m_K": 4.7, "conductivity_by_axis_W_per_m_K": {"a": 5.2, "b": 5.2, "c": 3.6}, "isotopically_pure_conductivity_W_per_m_K": 4.7, "conductivity_in_100_nm_grains_W_per_m_K": 2.7, "conductivity_by_axis_within_one_100_nm_grain_W_per_m_K": {"a": 3.2, "b": 3.2, "c": 1.7}, "frequency_below_which_heat_is_carried_in_100_nm_grains_cm-1": {"50%": 69, "90%": 182}, "percent_of_heat_by_the_lowest_three_branches_in_100_nm_grains": 61, "lattice_thermal_diffusivity_mm2_per_s": 2.1, "isochoric_heat_capacity_MJ_per_m3_K": 2.18, "heat_carriers": {"median_free_path_nm": 65, "median_speed_km_per_s": 3.1, "median_lifetime_ps": 17, "percent_of_heat_capacity_that_carries_half_the_heat": 0.41}, "frequency_below_which_heat_is_carried_cm-1": {"50%": 45, "90%": 149}, "percent_of_heat_by_frequency_cm-1": {"0 to 25": 24, "25 to 50": 32, "50 to 75": 16, "75 to 100": 3, "100 to 125": 5, "125 to 150": 10, "150 to 175": 3, "175 to 200": 1, "200 to 225": 1, "over 225": 4}, "percent_of_heat_by_branch": {"1": 34, "2": 28, "3": 14, "4": 15, "5": 4, "6": 1, "7 to 12": 4}, "modes_that_carry_the_most_heat": [{"branch": 1, "at": "q = (1/17, 0, 0)", "equivalent_wavevectors": 4, "frequency_cm-1": 13, "speed_km_per_s": 2.4, "lifetime_ps": 310, "percent_of_heat": 4.8}, {"branch": 2, "at": "q = (1/17, 0, 0)", "equivalent_wavevectors": 4, "frequency_cm-1": 20, "speed_km_per_s": 3.8, "lifetime_ps": 110, "percent_of_heat": 4.2}, {"branch": 3, "at": "q = (1/17, 0, 0)", "equivalent_wavevectors": 4, "frequency_cm-1": 34, "speed_km_per_s": 6.1, "lifetime_ps": 39, "percent_of_heat": 3.8}, {"branch": 1, "at": "q = (1/17, 0, 1/13)", "equivalent_wavevectors": 8, "frequency_cm-1": 21, "speed_km_per_s": 2.8, "lifetime_ps": 110, "percent_of_heat": 3.6}, {"branch": 2, "at": "q = (1/17, 0, 1/13)", "equivalent_wavevectors": 8, "frequency_cm-1": 22, "speed_km_per_s": 3.1, "lifetime_ps": 86, "percent_of_heat": 3.5}, {"branch": 1, "at": "q = (1/17, 1/17, 1/13)", "equivalent_wavevectors": 8, "frequency_cm-1": 24, "speed_km_per_s": 3.0, "lifetime_ps": 80, "percent_of_heat": 2.7}, {"branch": 1, "at": "q = (0, 0, 1/13)", "equivalent_wavevectors": 2, "frequency_cm-1": 18, "speed_km_per_s": 3.6, "lifetime_ps": 180, "percent_of_heat": 2.6}, {"branch": 2, "at": "q = (0, 0, 1/13)", "equivalent_wavevectors": 2, "frequency_cm-1": 18, "speed_km_per_s": 3.6, "lifetime_ps": 180, "percent_of_heat": 2.6}], "heat_capacity_weighted_anharmonic_linewidth_percent_of_frequency": 5.9, "cubic_forces_at_classical_thermal_displacements_percent_of_harmonic": 28, "four_phonon_percent_of_heat_carrying_phonons_scattering": 26, "tunnelling_percent_of_conductivity": 4}, "structure": {"cell": {"a": 3.709, "c": 5.326}, "sites": [["Cu", "1a", 0, 0, 0], ["Al", "1c", 0.5, 0.5, 0.5], ["S", "2g", 0, 0.5, 0.2529]], "relaxed_in": "r²SCAN", "starting_structure": "a calculated one from the Open Quantum Materials Database"}, "ground_state": {"method": "r²SCAN", "program": "dft", "energy_above_hull_meV_per_atom": 13, "magnetic_order": "none"}, "notes_on_the_results": {"notes": ["The conductivity would be 37% higher without four-phonon scattering, and unchanged in the relaxation-time approximation.", "Our own correction for the longest sound waves, which phono3py's mesh samples poorly, gives 14% of the conductivity.", "Tunnelling isn't calculated again for the mean values without four-phonon scattering, with one isotope of each element and in grains, but is held at 0.17 W/(m K).", "By the fitted force constants, the lowest optical mode at Γ is 105 cm⁻¹, moving the atoms mostly perpendicular to c, with 41% of its kinetic energy on Cu, 30% on S and 29% on Al; and the lowest mode of the waves that double the cell, at R, is 64 cm⁻¹, moving the atoms mostly perpendicular to c, with 79% of its kinetic energy on Cu and 21% on S.", "At 600 K its phonons are strongly damped. Heat then also shifts their frequencies, which is left out, and can change the value by a third or more.", "A separate calculation of its harmonic spectrum, by frozen waves, found no imaginary mode at its own wavevectors.", "The remaining notes are on the crystal's structure and ground state.", "The crystal lies 13 meV per atom above another structure of this formula, a measured one (COD 9009930) in space group I-42d."]}, "run_times": {"this_property": ["Drawing of randomly displaced supercells: 1 s on 4 vCPUs (Intel Xeon).", "r²SCAN single point, 124 runs: from 9 s (16 atoms, 18 k-points) to 42 s (28 atoms, 20 k-points) on 4 vCPUs (AMD EPYC), summing to 35 min.", "r²SCAN single point, 8 runs (32 atoms): from 8 s (16 k-points) to 15 s (3×3×3 k-mesh) on 16 vCPUs (AMD EPYC), summing to 89 s.", "r²SCAN DFPT permittivity and Born charges with their ground state (4 atoms, 192 k-points, further k-points of its own for the field's response): 20 s on 4 vCPUs (AMD EPYC).", "phono3py and FourPhonon, phonon Boltzmann transport with three-phonon scattering and randomly sampled four-phonon processes, after a fit of force constants to given forces (4 atoms, 3,757 three-phonon q-points): 2.0 min on 16 vCPUs (AMD EPYC).", "Together these used 3.3 vCPU-hours."]}}